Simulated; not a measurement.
{"formula": "Ru2TiIn", "space_group": "P4/mmm", "property": "plasma frequency and Fermi velocity", "method": {"name": "r²SCAN", "program": "The DFT code and BoltzTraP2 26.3.1", "known_error": "In our tests on 28 metals, its plasma frequencies missed the measured ones by 13% in the median and were mostly too high, most of all in the magnets Fe and FeSn, at 1.7 and 2.6 times the measured."}, "notes": ["BoltzTraP2 interpolated the bands from 726 irreducible k-points. The sums over the Fermi surface are at 300 K, without spin–orbit coupling. The plasma frequency is Drude's, unscreened. All electrons are taken to have one mean free path λ, which isn't calculated. Correlations that make electrons heavier are left out."], "structure": {"cell": {"a": 3.111, "c": 6.375}, "sites": [["Ru", "2g", 0, 0, 0.2311], ["Ti", "1c", 0.5, 0.5, 0], ["In", "1d", 0.5, 0.5, 0.5]], "relaxed_in": "r²SCAN", "starting_structure": "a calculated one from the Alexandria database"}, "values": {"plasma_frequency_eV": 4.29, "rms_fermi_velocity_1e5_m_per_s": 3.65, "resistivity_times_mean_free_path_1e-16_ohm_m2": 12.1, "lowest_plasma_frequency_eV": 2.69, "highest_plasma_frequency_eV": 4.9, "resistivity_times_mean_free_path_along_best_axis_1e-16_ohm_m2": 9.85, "resistivity_times_mean_free_path_along_worst_axis_1e-16_ohm_m2": 22.7}, "ground_state": {"method": "r²SCAN", "program": "dft", "energy_above_hull_meV_per_atom": 41, "magnetic_order": "none"}, "notes_on_the_results": {"notes": ["The plasma frequency is 4.90 eV in the ab plane and 2.69 along c, with a root mean square of 4.29. On their own k-mesh, these sums have 0.82 states per eV and atom at the Fermi level.", "The resistivity times λ is 9.85 × 10⁻¹⁶ Ω m² in the ab plane and 22.7 along c, with a harmonic mean of 12.1."]}, "run_times": {"this_property": ["r²SCAN single point with band energies, 5 runs (4 atoms, 726 k-points): from 8 s (bands at 126 k-points) to 17 s (bands at 320 k-points) on 4 vCPUs, summing to 58 s.", "BoltzTraP2, band interpolation and Boltzmann transport, 3 runs (4 atoms, 5 bands): from 9 s (126 irreducible k-points) to 10 s (726 irreducible k-points) on 4 vCPUs (AMD EPYC), summing to 29 s.", "Together these used 5.8 vCPU-minutes."]}}